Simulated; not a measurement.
{"step": "HN(CH3)2* → N(CH3)2* + H*", "face": "CoSi₂(110)", "about": "Part of a network of reactions for the thermal atomic layer deposition of CoSi2 on itself. The slab was cut from the crystal at rev-vdW-DF2's lattice (a = 5.349 Å), and is 7.6 Å thick, with its lowest 60% of atoms held and Co and Si outermost. In rev-vdW-DF2 its surface energy is 16% above that of the lowest face that was tried, (111), at chemical potentials midway between those of the film's equilibria with its two neighbouring solids. In rev-vdW-DF2's tests of this slab with Cl, CO and an adatom, a finer k-mesh than the energies' moved an energy of adsorption by up to 0.03 eV (1.8%), a wider cell (where the site was the same) by 0.02 eV (1.3%), and more held layers by 0.03 eV (1.8%), where the percentages are of those energies' mean size.", "method": "Plane-wave PAW DFT in our DFT code. rev-vdW-DF2 made the structures and vibrations, from starts that learned potentials proposed, and r²SCAN+rVV10, optB88-vdW and RPBE are single points on those structures. optB88-vdW is close kin to rev-vdW-DF2, so their agreement shows little, and RPBE has no dispersion, so it binds large fragments too weakly. A star marks what is adsorbed. Each fragment is alone in its cell on a clean face, where a film that grows is crowded and rough. Energies are electronic, with no zero-point energy unless they say so. The slab is Co30Si60, with its lowest 54 atoms held, in a cell of 1.21 nm² by 25 Å, with a dipole correction. Its k-mesh is 2×2 shifted for structures and 3×3 shifted for energies, which are extrapolated from a Gaussian smearing of 0.2 eV. Each energy had a search for lower electronic states. rev-vdW-DF2's also tested for a magnet, and the other methods have spin only where it found one. Wavenumbers are with the slab held still, so by the reduced mass the stretch of a bond to one of its atoms is too low, by up to about half where that atom is much the lighter. Reactants and products are each at their lowest found, and apart, from runs that aren't among those timed here. Free molecules and solids were relaxed in rev-vdW-DF2 too, in cells and meshes of their own, and each method has one cutoff for them and the slab. Atoms count as bonded within 1.22 times the sum of their covalent radii plus 0.1 Å, and hollows of different stacking aren't told apart.", "search": "The learned potential PET-MAD began 18 scans and 40 guesses with the bonds half made, and refined the lowest, which it also tried at 24 other places. Another learned potential climbed from 32 copies of the lowest tops. DFT tried 3 of the lowest paths, and a lower one may exist. Moves between sites and conformers are taken to be faster than the step. One calculator jumped between all these structures, which is the likely cause of any warning on its trajectory's energy.", "known_errors": ["Against 15 barriers of small molecules on Ru, Rh, Ir and NiAl, derived from measurements (three are those of functionals that match molecular beams, one of them RPBE), the mean absolute error was 0.41 eV (46% of the mean size) in rev-vdW-DF2, 0.50 (55%) in r²SCAN+rVV10, 0.35 (39%) in optB88-vdW and 0.16 (18%) in RPBE. On average rev-vdW-DF2 put the 7 from the gas 0.56 eV (77%) too low, the 5 splittings on the surface 0.29 eV (31%) too low and the 3 recombinations 0.28 eV (22%) too high. In rev-vdW-DF2, 29 differences between them of over 0.2 eV (0.87 on average) were 58% off, and 86% had the right sign. So rev-vdW-DF2 missed our pass mark (0.2 eV and 25%, with differences under 50% off and 85% right in sign). RPBE met it. Trends between faces are barely tested. No measured case had a halogen, a precursor or a large ligand, or was on Mo or a silicide.", "A random 162 steps were searched again on PET-MAD alone, about three times as hard and from another seed. In rev-vdW-DF2 its top was over 0.1 eV lower (about 14% of a typical barrier) in 24, and that much higher in 11. Only 10 of the lower ones were converged saddles that lead to the products, and those were at most 0.5 eV lower.", "As a test of the program alone, VASP made r²SCAN+rVV10 single points on the same structures for 1099 steps of smaller fragments without spin. Its barriers differed from our DFT code's by a mean 0.004 eV (0.6% of their mean size), and by at most 0.03."], "outcome": "The top is a saddle that was converged on DFT's forces, with a negative curvature along its mode. DFT relaxations from its two sides gave the structures before and after it. Those could stop at 0.05 eV/Å, so either may be a shelf and no true minimum.", "top_above_the_reactants_eV": {"rev-vdW-DF2": 1.07, "r²SCAN+rVV10": 1.12, "optB88-vdW": 1.05, "RPBE": 1.25, "range": "0.20 eV, 18% of their mean size (0.07 eV without RPBE)"}, "top_above_the_free_molecule_eV": {"rev-vdW-DF2": -0.18, "r²SCAN+rVV10": -0.25, "optB88-vdW": -0.26, "RPBE": 0.74, "range": "1.00 eV, 280% of their mean size (0.08 eV without RPBE)", "signs": "differ, but only by RPBE's"}, "reaction_energy_eV": {"rev-vdW-DF2": -0.24, "r²SCAN+rVV10": -0.41, "optB88-vdW": -0.19, "RPBE": 0.11, "range": "0.52 eV, 219% of their mean size (0.22 eV without RPBE)", "signs": "differ, but only by RPBE's"}, "rates": {"about": "By transition-state theory, at kT/h over the highest in free energy of the top and the two sides, with no tunnelling, diffusion or count of equivalent paths. Where two fragments meet, a constant is per site, and is to be multiplied by both coverages. The adsorbate's atoms vibrate harmonically on a rigid slab, with imaginary modes and those under 50 cm⁻¹ raised to that, which understates the entropy of what is loosely bound.", "°C": [200, 300, 400], "forward": {"rev-vdW-DF2_zero_point_change_to_the_top_eV": -0.24, "rev-vdW-DF2_prefactor_over_the_top_at_300_°C_per_s": "6.8e+12", "log10_rate_constant_per_s": {"rev-vdW-DF2": [3.9, 5.5, 6.7], "r²SCAN+rVV10": [3.4, 5.1, 6.3], "optB88-vdW": [4.1, 5.7, 6.9], "RPBE": [1.9, 3.9, 5.3], "range": [2.2, 1.8, 1.6], "range_without_RPBE": [0.7, 0.6, 0.6]}}, "backward": {"rev-vdW-DF2_zero_point_change_to_the_top_eV": -0.07, "rev-vdW-DF2_prefactor_over_the_top_at_300_°C_per_s": "2.5e+13", "log10_rate_constant_per_s": {"rev-vdW-DF2": [0.2, 2.6, 4.2], "r²SCAN+rVV10": [-2.1, 0.6, 2.6], "optB88-vdW": [0.9, 3.2, 4.7], "RPBE": [1.9, 4.0, 5.4], "range": [4.0, 3.4, 2.8], "range_without_RPBE": [3.0, 2.6, 2.1]}}, "from_the_gas": {"about": "Of an ideal gas that is trapped at every collision, and then either leaves or takes this step, on 15 sites a nm².", "collisions_per_site_and_s_at_10_Pa": [12000.0, 11000.0, 10000.0], "log10_chance_per_collision": {"rev-vdW-DF2": [-1.2, -1.6, -1.9], "r²SCAN+rVV10": [-0.5, -1.0, -1.3], "optB88-vdW": [-0.5, -1.0, -1.3], "RPBE": [-11.0, -9.7, -8.8], "range": [10.5, 8.7, 7.5], "range_without_RPBE": [0.7, 0.6, 0.6]}}}, "in_rev-vdW-DF2": {"apart": {"HN(CH3)2*": "N to 1 Co", "N(CH3)2*": "N to 2 Si", "H*": "H to 1 Co and 1 Si"}, "along_the_path": {"before": {"eV_against_the_top_on_the_structures_mesh": -0.93, "parting_N5–H6_Å": 1.04, "bonded": "N to 1 Si"}, "top": {"eV_against_the_top_on_the_structures_mesh": 0.0, "parting_N5–H6_Å": 1.54, "bonded": "N to 1 Si; H to 1 Si"}, "after": {"eV_against_the_top_on_the_structures_mesh": -0.83, "parting_N5–H6_Å": 2.89, "bonded": "N to 1 Co and 1 Si; H to 1 Si"}}, "at_the_top": {"bonds_to_the_slab_Å": {"N5–Si(s)": [1.86], "H6–Si(s)": [1.65]}, "own_bonds_Å": {"C1–N5": 1.47, "N5–C7": 1.46}, "bader_charge_e": -0.74, "bader_charges_e": {"C1": 0.3, "N5": -1.26, "C7": 0.31}, "work_function_eV": {"clean": 5.09, "with_it": 4.45}, "largest_move_of_a_slab_atom_Å": 0.3, "wavenumbers_cm-1": "1036i 92 105 112 174 198 251 268 385 499 812 892 1022 1061 1100 1129 1205 1260 1377 1405 1410 1421 1423 1442 2897 2904 2958 2972 2982 2990", "structure_Å": "C1 0.00 0.00 2.40; H2 0.54 0.36 3.29; H3 -0.73 -0.77 2.71; H4 0.73 -0.46 1.72; N5 -0.66 1.14 1.75; H6 0.61 1.89 1.31; C7 -1.42 1.93 2.71; H8 -2.21 1.33 3.19; H9 -0.75 2.32 3.49; H10 -1.90 2.79 2.20; Si(s) -1.32 0.90 0.03; Si(s) 1.55 1.94 -0.05"}}, "notes": ["No barrier was sought between the gas and its adsorbed state."], "run_times": ["a search for a fragment's poses with the learned potential PET-MAD (100 atoms): 621 s on 16 vCPUs (AMD EPYC).", "a search for a step's saddles with the learned potential PET-MAD (100 atoms): 2,114 s on 16 vCPUs (AMD EPYC).", "rev-vdW-DF2 search for a saddle and its ends in our DFT code, with the learned potential PET-MAD choosing the steps (100 atoms): 1,033 s on 16 vCPUs (AMD EPYC).", "rev-vdW-DF2 relaxation of a slab in our DFT code (90 atoms): 25 s on 16 vCPUs (AMD EPYC).", "rev-vdW-DF2 single point on a slab in our DFT code, with a search for lower electronic states, 3 runs (90 to 100 atoms): 59 to 470 s each on 16 vCPUs (AMD EPYC, Intel Xeon).", "r²SCAN+rVV10 single point on a slab in our DFT code, with a search for lower electronic states, 2 runs (90 to 100 atoms): 132 to 264 s each on 16 vCPUs (AMD EPYC, Intel Xeon).", "optB88-vdW single point on a slab in our DFT code, with a search for lower electronic states, 2 runs (90 to 100 atoms): 42 to 154 s each on 16 vCPUs (AMD EPYC, Intel Xeon).", "RPBE single point on a slab in our DFT code, with a search for lower electronic states, 2 runs (90 to 100 atoms): 38 to 49 s each on 16 vCPUs (AMD EPYC).", "searches for saddles and their ends with a learned potential, and not DFT (100 atoms): 23 s on one shared H100.", "rev-vdW-DF2 force constants of an adsorbate by finite differences in our DFT code, 2 runs (100 atoms): 478 to 566 s each on 16 vCPUs (AMD EPYC, Intel Xeon)."]}